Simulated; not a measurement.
{"formula": "TiNiAu2", "space_group": "Pmmn", "property": "relaxed structure and formation energy", "method": {"name": "r²SCAN", "program": "our DFT code", "known_error": "On magnetic metals in our tests, it missed measured formation enthalpies by 0.08 eV per atom and volumes by 2% on average. Its competing phases and elements may have used any of our builds. Put on one zero, their energies agreed within 0.13 meV per atom in nine of ten, but about one magnetic run in fifty ended in another state."}, "notes": ["A learned potential took the relaxation's first steps, and DFT finished it. No distortion of lower symmetry was looked for, except any that an order of spins or orbitals brings, so the crystal may be unstable against one.", "The values with spin–orbit coupling rest on a further run, with no atom moved and the spins started along c. All the others leave it out. In our tests on six compounds, our DFT code and VASP differed by 0.01 eV per atom on average in the coupling's effect on the formation energy.", "The hull is built from a list of measured and predicted phases of these elements, in the same method. Most of those were relaxed by a learned potential and then loosely by DFT, which in a few left the potential's cell as it was.", "In our tests the cohesive energies of 22 transition metals missed by 0.4 eV per atom on average, and a compound carries its elements' errors in proportion.", "The states at the Fermi level are averaged over about 0.1 eV.", "The formation energy is relative to ω-Ti (lower in r²SCAN than its usual form), ferromagnetic fcc Ni and fcc Au.", "Our list of phases has no other structure of this formula, so none was compared."], "caution": "Some of these results are doubtful; see the notes after them.", "structure": {"origin_choice": 2, "cell": {"a": 4.578, "b": 5.414, "c": 4.864}, "sites": [["Ti", "2a", 0.25, 0.25, 0.1439], ["Ni", "2b", 0.25, 0.75, 0.1471], ["Au", "4e", 0.25, 0.5015, 0.6678]], "relaxed_in": "r²SCAN", "before_relaxation": {"source": "a calculated one from the Alexandria database", "space_group": "Pmmn", "origin_choice": 2, "cell": {"a": 4.617, "b": 5.51, "c": 4.892}, "sites": [["Ti", "2a", 0.25, 0.25, 0.1448], ["Ni", "2b", 0.25, 0.75, 0.1477], ["Au", "4e", 0.25, 0.5017, 0.6692]]}}, "values": {"formation_energy_eV_per_atom": -0.333, "energy_above_hull_meV_per_atom": 72, "cohesive_energy_eV_per_atom": 4.38, "band_gap_eV": 0.0, "states_at_fermi_level_per_eV_per_atom": 0.48, "unenhanced_sommerfeld_coefficient_mJ_per_K2_per_mol_of_atoms": 1.13, "density_g_per_cm3": 13.79, "volume_Å3_per_atom": 15.07, "magnetic_order": "antiferromagnetic", "kind_of_order_is_decided_in_this_method": false, "net_moment_μB_per_formula_unit": 0.0, "formation_energy_with_spin_orbit_eV_per_atom": -0.369, "band_gap_with_spin_orbit_eV": 0.0, "states_at_fermi_level_with_spin_orbit_per_eV_per_atom": 0.47, "dimensions_of_bonding": 3, "is_polar": false, "nearest_neighbours_Å": {"Ti–Au": 2.69, "Ti–Ni": 2.69}, "neighbours": {"Ti": "8 Au (2 at 2.69, 4 at 2.81 and 2 at 2.89 Å) and 4 Ni (2 at 2.69 and 2 at 2.71 Å) [anticuboctahedron]", "Ni": "4 Ti (2 at 2.69 and 2 at 2.71 Å) and 8 Au (2 at 2.69, 4 at 2.81 and 2 at 2.87 Å) [anticuboctahedron]", "Au": "4 Ti (1 at 2.69, 2 at 2.81 and 1 at 2.89 Å), 4 Au (1 at 2.69, 1 at 2.72 and 2 at 2.81 Å) and 4 Ni (1 at 2.69, 2 at 2.81 and 1 at 2.87 Å) [anticuboctahedron]"}, "shortest_distances_of_other_pairs_Å": {"Ti–Ti": 3.81, "Ni–Ni": 3.82}, "lowest_mixture_of_other_formulas": [{"formula": "TiAu4", "space_group": "I4/m", "share_of_atoms": 0.417, "formation_energy_eV_per_atom": -0.305, "structure_is_from": "the Materials Project"}, {"formula": "TiNi3", "space_group": "P6_3/mmc", "share_of_atoms": 0.333, "formation_energy_eV_per_atom": -0.465, "structure_is_from": "the Materials Project"}, {"formula": "TiAu2", "space_group": "Cmcm", "share_of_atoms": 0.25, "formation_energy_eV_per_atom": -0.489, "structure_is_from": "our own calculations"}], "energy_above_that_mixture_meV_per_atom": 72}, "notes_on_the_results": {"notes": ["The magnetic order is undecided, since the lowest states are too close to rank with confidence. Only some starts reach its moments, and DFT often gives such a metal moments that the real one lacks, so this one's may not be real."]}, "run_times": {"relaxation_and_ground_state": ["The learned potential PET-OMat, first guess at the structure, which DFT may not use (8 atoms): 7 s on 4 vCPUs (Intel Xeon).", "Our DFT code, r²SCAN single point, 8 runs (8 atoms): from 11 s (256 k-points, light settings) to 78 s (256 k-points, spin-polarised, light settings) on 4 vCPUs, summing to 4.1 min.", "Our DFT code, r²SCAN single point, 9 runs (16 atoms, spin-polarised): from 13 s (128 k-points, light settings) to 30 s (392 k-points) on 16 vCPUs (AMD EPYC), summing to 2.8 min.", "Our DFT code, r²SCAN relaxation, 2 runs (5 steps): 10 s (8 atoms, 300 k-points) and 47 s (16 atoms, 392 k-points, spin-polarised) on 16 vCPUs.", "Our DFT code, r²SCAN single point with band energies (16 atoms, 392 k-points, bands at 192 k-points, spin-polarised): 54 s on 16 vCPUs (AMD EPYC).", "Our DFT code, r²SCAN single point with density of states (16 atoms, 96 k-points, 768-point k-mesh for the density of states, spin-polarised): 31 s on 16 vCPUs (AMD EPYC).", "Our DFT code, r²SCAN+SOC single point with density of states (16 atoms, 96 k-points, 768-point k-mesh for the density of states): 2.0 min on 16 vCPUs (AMD EPYC).", "Together these used 2.2 vCPU-hours."]}}